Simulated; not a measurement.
{"formula": "Cs3TbF6", "space_group": "Fm-3m", "property": "refractive index and optical absorption", "method": {"name": "r²SCAN by independent particles, moved to HSE06's gap, without excitons, local fields, phonons or spin–orbit coupling", "program": "our DFT code"}, "notes": ["The 4f electrons of Tb are held in the core, so every transition from or to them is missing, and the real crystal can absorb light below these onsets.", "The onsets rest on HSE06's gap, which is too narrow in such halides, and leave out excitons, which lower a real edge and so take back part of that error. In our tests on five, that gap lay from 1.5 eV under the measured edge of absorption to 0.3 above it.", "The remaining notes are on the crystal's structure and ground state.", "A real form can lie above another if it is made at high pressure or temperature. DFT can also misrank two forms, as r²SCAN puts rutile above anatase, and hcp Co above bcc.", "Tb is calculated as trivalent, with its 4f electrons held in the core, so their moment and levels are left out. Its PAW file is pslibrary's, regenerated with an added f projector that was set by agreement with VASP.", "The gap in r²SCAN is usually too narrow, but the 4f levels that are left out, above all Pr's and Tb's, can really lie inside a wide gap, and make the real one narrower still."], "values": {"refractive_index_at_long_wavelengths": 1.47, "electronic_permittivity": 2.15, "refractive_index_at_589_nm": 1.47, "abbe_number": 81, "onset_of_direct_absorption_at_1_per_μm_eV": 7.89, "onset_above_band_gap_eV": 0.22, "onset_of_direct_absorption_at_10_per_μm_eV": 9.13, "direct_absorption_at_589_nm_per_μm": 0, "efficiency_of_an_ideal_solar_cell_0.5_μm_thick_by_direct_absorption_percent": 0.0}, "structure": {"cell": {"a": 9.96}, "sites": [["Cs", "4a", 0, 0, 0], ["Cs", "8c", 0.25, 0.25, 0.25], ["Tb", "4b", 0.5, 0.5, 0.5], ["F", "24e", 0.2812, 0, 0]], "relaxed_in": "r²SCAN", "starting_structure": "a calculated one from the Materials Project"}, "ground_state": {"method": "r²SCAN", "program": "our DFT code", "energy_above_hull_meV_per_atom": 38, "magnetic_order_without_4f_moments": "none"}, "notes_on_the_results": {"notes": ["Every transition is moved up by 1.12 eV, which makes the least direct gap 7.72 eV, as in HSE06. The band gap in HSE06 is 7.67 eV, and without phonons nothing is absorbed between the two.", "The transition across r²SCAN's least direct gap, at Γ, is allowed: its Kane energy 2|p|²/m is 1.39 eV, as a mean over polarisations. That is summed over the 3 transitions within about 0.03 eV of the lowest.", "Up to 15 eV, the mean ε₂, smoothed, has a peak of 2.8 at 10.5 eV.", "The remaining notes are on the crystal's structure and ground state.", "The crystal lies 38 meV per atom above another structure of this formula, one from OQMD in space group P2_1/c."], "on_the_method": {"known_error": "We have no test with 4f electrons held in the core, and in our tests on 54 other crystals with direct gaps over 1.2 eV, it missed the refractive index measured below the gap by 3% on average."}}, "run_times": {"this_property": ["Our DFT code, HSE06 single point with band energies, 2 runs (10 atoms, 3×3×3 k-mesh): 19 s (bands at 1 k-point) and 27 s (bands at 3 k-points) on 16 vCPUs (AMD EPYC).", "Our DFT code, r²SCAN single point with independent-particle optics, 2 runs (10 atoms, 4×4×4 k-mesh): 8 s (1 k-point for the optics, 38 empty bands) and 1.7 min (58 empty bands) on 4 vCPUs (AMD EPYC).", "Together these used 20 vCPU-minutes."]}}